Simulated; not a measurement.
{"formula": "ZnIn6Ga", "space_group": "Amm2", "property": "plasma frequency and Fermi velocity", "method": {"name": "r²SCAN", "program": "The DFT code and BoltzTraP2 26.3.1", "known_error": "In our tests on 28 metals, its plasma frequencies missed the measured ones by 13% in the median and were mostly too high, most of all in the magnets Fe and FeSn, at 1.7 and 2.6 times the measured."}, "notes": ["BoltzTraP2 interpolated the bands from 3456 irreducible k-points. The sums over the Fermi surface are at 300 K, without spin–orbit coupling. The plasma frequency is Drude's, unscreened. All electrons are taken to have one mean free path λ, which isn't calculated. Correlations that make electrons heavier are left out."], "structure": {"cell": {"a": 4.239, "b": 10.209, "c": 8.869}, "sites": [["Zn", "2a", 0, 0, 0], ["In", "2a", 0, 0, 0.4704], ["In", "2b", 0.5, 0, 0.7385], ["In", "4d", 0, 0.2393, 0.2327], ["In", "4e", 0.5, 0.228, 0.9826], ["Ga", "2b", 0.5, 0, 0.2132]], "relaxed_in": "r²SCAN", "starting_structure": "a calculated one from the Alexandria database"}, "values": {"plasma_frequency_eV": 9.0, "rms_fermi_velocity_1e5_m_per_s": 13.2, "resistivity_times_mean_free_path_1e-16_ohm_m2": 8.37, "lowest_plasma_frequency_eV": 8.87, "highest_plasma_frequency_eV": 9.17, "resistivity_times_mean_free_path_along_best_axis_1e-16_ohm_m2": 7.87, "resistivity_times_mean_free_path_along_worst_axis_1e-16_ohm_m2": 8.67}, "ground_state": {"method": "r²SCAN", "program": "dft", "energy_above_hull_meV_per_atom": 95, "magnetic_order": "none"}, "notes_on_the_results": {"notes": ["The plasma frequency is 9.17 eV along a, 8.94 along b and 8.87 along c, with a root mean square of 9.00. On their own k-mesh, these sums have 0.43 states per eV and atom at the Fermi level.", "The resistivity times λ is 7.87 × 10⁻¹⁶ Ω m² along a, 8.62 along b and 8.67 along c, with a harmonic mean of 8.37."]}, "run_times": {"this_property": ["r²SCAN single point with band energies (8 atoms, 252 k-points, bands at 74 k-points): 28 s on 4 vCPUs (AMD EPYC).", "r²SCAN single point with band energies, 9 runs (8 atoms, 252 k-points): from 12 s (bands at 186 k-points) to 61 s (bands at 1,728 k-points) on 16 vCPUs (AMD EPYC), summing to 4.8 min.", "BoltzTraP2, band interpolation and Boltzmann transport, 4 runs (8 atoms, 8 bands): from 12 s (468 irreducible k-points) to 17 s (1,280 irreducible k-points) on 4 vCPUs (AMD EPYC), summing to 55 s.", "BoltzTraP2, band interpolation and Boltzmann transport (8 atoms, 8 bands, 3,456 irreducible k-points): 45 s on 32 vCPUs (AMD EPYC).", "Together these used 1.8 vCPU-hours."]}}